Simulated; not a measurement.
{"material": "amorphous B₀.₈Ti₀.₂O₁.₆ on GaN", "family": "amorphous insulators on GaN and silicon carbide", "design": {"channel": "GaN", "host": "B", "guest": "Ti", "share": 0.2, "nitrogen": 0}, "what": "one periodic stack of amorphous B₀.₈Ti₀.₂O₁.₆ and GaN(0001), with two interfaces", "formula": "Ga120Ti10B40H18N120O89", "method": "Quenched from the melt with the learned potential PET-MAD, and partly relaxed in r²SCAN with the channel's inner planes held. The barriers use this stack's line-up, HSE06 edges for the channel, and dielectric-dependent PBE0 edges for the vibrating glass. The channel is two mirrored halves, whose backs are capped with hydrogen and face each other across a gap.", "check_against_measurements": {"summary": "Barriers for holes were compared with 18 photoemission values from three groups, mostly of simple oxides on GaN. A change of insulator within one group's values was 0.63 eV off, against 1.03 eV for predicting no change, but among the metal oxides alone it was hardly better than predicting no change. Barriers for electrons failed the same check (1.6 eV off, no better than no change), and oxynitrides, the interface's own dipole and the other properties are unchecked.", "properties": {"barrier for holes": {"bar": "missed, with an error in a change of 0.63 eV, where 0.5 was allowed and predicting no change gives 1.03", "least_change_taken_as_resolved": "0.65 eV"}}, "failed": {"barrier for electrons": "an error in a change of 1.63 eV, against a bar of 0.50 and 1.60 for predicting no change"}}, "known_limit": "Against 12 measured cases on GaN and SiC, ten of this method's conduction edges were within about 0.8 eV, as often high as low. MgO's was about 3 eV too low, and that of an oxide of Al and Ti 1.5 eV too high. So a change in the barrier for electrons between insulators was no better than predicting none.", "caveats": ["By our own rule, a cell is partly crystallised if its cations' strongest Bragg peak is over half a perfect crystal's. Glassy ones have 0.15 to 0.4 of it, and some lie between.", "The hybrid's gaps of these glasses can miss those of real films by about 2 eV either way. Silica's is 9.9 eV against a measured 8.9 (Afanas'ev and Stesmans, 2000), and MgO's barriers on GaN are 2.3 eV for holes and 0.1 for electrons, against a measured 1.2 and 2.8 (Supardan and colleagues, 2019)."], "quench_ps": 13.8, "partly_crystallised": false, "strongest_bragg_peak_of_the_cations": 0.139, "barriers_ev": {"electrons": 1.153, "holes": 3.08}, "r2scan_gap_at_one_k_point_ev": 1.413, "largest_force_left_ev_angstrom": 0.064, "structure_from_learned_potential": {"lattice_angstrom": [[9.567, 5.524, 0.0], [-9.567, 5.524, 0.0], [0.0, 0.0, 47.398]], "sites_fractional": [["Ga", 0.0017, 0.5009, 0.5913], ["Ga", 0.1613, 0.8277, 0.5937], ["Ga", 0.9943, 0.9988, 0.591], ["Ga", 0.167, 0.3298, 0.5941], ["Ga", 0.3333, 0.6644, 0.5903], ["Ga", 0.3296, 0.1726, 0.5902], ["Ga", 0.4958, 0.4949, 0.5912], ["Ga", 0.6596, 0.829, 0.5926], ["Ga", 0.4998, 0.9938, 0.5937], ["Ga", 0.6639, 0.3323, 0.5918], ["Ga", 0.8304, 0.6712, 0.5922], ["Ga", 0.8326, 0.1606, 0.5926], ["N", 0.1657, 0.6665, 0.5776], ["N", 0.3311, 0.9998, 0.5815], ["N", 0.1592, 0.1648, 0.5771], ["N", 0.3308, 0.4952, 0.578], ["N", 0.4962, 0.83, 0.5772], ["N", 0.5009, 0.3329, 0.5766], ["N", 0.6608, 0.6635, 0.5781], ["N", 0.8241, 0.9915, 0.5774], ["N", 0.6652, 0.1645, 0.5799], ["N", 0.835, 0.503, 0.5801], ["N", 0.9998, 0.8334, 0.5787], ["N", 0.9972, 0.3319, 0.579], ["Ga", 0.1666, 0.6669, 0.537], ["Ga", 0.3332, 0.9997, 0.5385], ["Ga", 0.1653, 0.1671, 0.5369], ["Ga", 0.3327, 0.4985, 0.5373], ["Ga", 0.5001, 0.833, 0.5369], ["Ga", 0.5003, 0.3338, 0.5365], ["Ga", 0.6655, 0.6666, 0.5373], ["Ga", 0.8318, 0.9985, 0.5371], ["Ga", 0.6667, 0.1661, 0.5381], ["Ga", 0.8338, 0.5007, 0.5378], ["Ga", 0.0003, 0.8337, 0.5376], ["Ga", 1.0, 0.3328, 0.5379], ["N", 0.0, 0.5, 0.5237], ["N", 0.1667, 0.8333, 0.5237], ["N", 0.0, 0.0, 0.5237], ["N", 0.1667, 0.3333, 0.5237], ["N", 0.3333, 0.6667, 0.5237], ["N", 0.3333, 0.1667, 0.5237], ["N", 0.5, 0.5, 0.5237], ["N", 0.6667, 0.8333, 0.5237], ["N", 0.5, 0.0, 0.5237], ["N", 0.6667, 0.3333, 0.5237], ["N", 0.8333, 0.6667, 0.5237], ["N", 0.8333, 0.1667, 0.5237], ["Ga", 0.0, 0.5, 0.4824], ["Ga", 0.1667, 0.8333, 0.4824], ["Ga", 0.0, 0.0, 0.4824], ["Ga", 0.1667, 0.3333, 0.4824], ["Ga", 0.3333, 0.6667, 0.4824], ["Ga", 0.3333, 0.1667, 0.4824], ["Ga", 0.5, 0.5, 0.4824], ["Ga", 0.6667, 0.8333, 0.4824], ["Ga", 0.5, 0.0, 0.4824], ["Ga", 0.6667, 0.3333, 0.4824], ["Ga", 0.8333, 0.6667, 0.4824], ["Ga", 0.8333, 0.1667, 0.4824], ["N", 0.1667, 0.6667, 0.4689], ["N", 0.3333, 1.0, 0.4689], ["N", 0.1667, 0.1667, 0.4689], ["N", 0.3333, 0.5, 0.4689], ["N", 0.5, 0.8333, 0.4689], ["N", 0.5, 0.3333, 0.4689], ["N", 0.6667, 0.6667, 0.4689], ["N", 0.8333, 1.0, 0.4689], ["N", 0.6667, 0.1667, 0.4689], ["N", 0.8333, 0.5, 0.4689], ["N", 0.0, 0.8333, 0.4689], ["N", 1.0, 0.3333, 0.4689], ["Ga", 0.1667, 0.6667, 0.4276], ["Ga", 0.3333, 1.0, 0.4276], ["Ga", 0.1667, 0.1667, 0.4276], ["Ga", 0.3333, 0.5, 0.4276], ["Ga", 0.5, 0.8333, 0.4276], ["Ga", 0.5, 0.3333, 0.4276], ["Ga", 0.6667, 0.6667, 0.4276], ["Ga", 0.8333, 1.0, 0.4276], ["Ga", 0.6667, 0.1667, 0.4276], ["Ga", 0.8333, 0.5, 0.4276], ["Ga", 0.0, 0.8333, 0.4276], ["Ga", 1.0, 0.3333, 0.4276], ["N", 0.0, 0.5, 0.4141], ["N", 0.1667, 0.8333, 0.4141], ["N", 0.0, 0.0, 0.4141], ["N", 0.1667, 0.3333, 0.4141], ["N", 0.3333, 0.6667, 0.4141], ["N", 0.3333, 0.1667, 0.4141], ["N", 0.5, 0.5, 0.4141], ["N", 0.6667, 0.8333, 0.4141], ["N", 0.5, 0.0, 0.4141], ["N", 0.6667, 0.3333, 0.4141], ["N", 0.8333, 0.6667, 0.4141], ["N", 0.8333, 0.1667, 0.4141], ["Ga", 0.0, 0.5, 0.3728], ["Ga", 0.1667, 0.8333, 0.3728], ["Ga", 0.0, 0.0, 0.3728], ["Ga", 0.1667, 0.3333, 0.3728], ["Ga", 0.3333, 0.6667, 0.3728], ["Ga", 0.3333, 0.1667, 0.3728], ["Ga", 0.5, 0.5, 0.3728], ["Ga", 0.6667, 0.8333, 0.3728], ["Ga", 0.5, 0.0, 0.3728], ["Ga", 0.6667, 0.3333, 0.3728], ["Ga", 0.8333, 0.6667, 0.3728], ["Ga", 0.8333, 0.1667, 0.3728], ["N", 0.1667, 0.6667, 0.3593], ["N", 0.3333, 1.0, 0.3593], ["N", 0.1667, 0.1667, 0.3593], ["N", 0.3333, 0.5, 0.3593], ["N", 0.5, 0.8333, 0.3593], ["N", 0.5, 0.3333, 0.3593], ["N", 0.6667, 0.6667, 0.3593], ["N", 0.8333, 1.0, 0.3593], ["N", 0.6667, 0.1667, 0.3593], ["N", 0.8333, 0.5, 0.3593], ["N", 0.0, 0.8333, 0.3593], ["N", 1.0, 0.3333, 0.3593], ["H", 0.3333, 1.0, 0.3378], ["H", 0.1667, 0.1667, 0.3378], ["H", 0.3333, 0.5, 0.3378], ["H", 0.5, 0.8333, 0.3378], ["H", 0.6667, 0.6667, 0.3378], ["H", 0.6667, 0.1667, 0.3378], ["H", 0.8333, 0.5, 0.3378], ["H", 0.0, 0.8333, 0.3378], ["H", 1.0, 0.3333, 0.3378], ["Ga", 0.0042, 0.5056, 0.9984], ["Ga", 0.1697, 0.8369, 0.0011], ["Ga", 0.001, 0.0003, 0.0001], ["Ga", 0.1628, 0.3291, 0.9986], ["Ga", 0.3343, 0.6703, 0.0002], ["Ga", 0.3326, 0.1662, 0.9999], ["Ga", 0.4984, 0.5, 0.0071], ["Ga", 0.6691, 0.8365, 0.9997], ["Ga", 0.5, 0.0024, 0.0022], ["Ga", 0.6694, 0.3355, 0.0006], ["Ga", 0.8359, 0.6755, 0.0002], ["Ga", 0.8329, 0.1682, 0.9998], ["N", 0.1688, 0.6689, 0.0139], ["N", 0.3349, 0.0034, 0.0148], ["N", 0.1676, 0.1666, 0.0136], ["N", 0.3294, 0.4988, 0.0128], ["N", 0.5011, 0.8352, 0.0145], ["N", 0.5008, 0.3346, 0.0143], ["N", 0.6639, 0.6678, 0.0141], ["N", 0.8349, 0.0019, 0.0133], ["N", 0.6677, 0.1688, 0.0145], ["N", 0.8355, 0.5057, 0.0121], ["N", 0.003, 0.8361, 0.0149], ["N", 0.0006, 0.3371, 0.0127], ["Ga", 0.1666, 0.667, 0.0546], ["Ga", 0.3333, 0.0002, 0.0552], ["Ga", 0.1667, 0.1663, 0.0545], ["Ga", 0.3307, 0.4996, 0.0551], ["Ga", 0.5002, 0.8336, 0.055], ["Ga", 0.5, 0.3316, 0.0556], ["Ga", 0.668, 0.6686, 0.0556], ["Ga", 0.8339, 0.0006, 0.0544], ["Ga", 0.6671, 0.1666, 0.0551], ["Ga", 0.8344, 0.5012, 0.054], ["Ga", 0.001, 0.8343, 0.0551], ["Ga", 1.0, 0.3341, 0.054], ["N", 0.0, 0.5, 0.0683], ["N", 0.1667, 0.8333, 0.0683], ["N", 0.0, 0.0, 0.0683], ["N", 0.1667, 0.3333, 0.0683], ["N", 0.3333, 0.6667, 0.0683], ["N", 0.3333, 0.1667, 0.0683], ["N", 0.5, 0.5, 0.0683], ["N", 0.6667, 0.8333, 0.0683], ["N", 0.5, 0.0, 0.0683], ["N", 0.6667, 0.3333, 0.0683], ["N", 0.8333, 0.6667, 0.0683], ["N", 0.8333, 0.1667, 0.0683], ["Ga", 0.0, 0.5, 0.1096], ["Ga", 0.1667, 0.8333, 0.1096], ["Ga", 0.0, 0.0, 0.1096], ["Ga", 0.1667, 0.3333, 0.1096], ["Ga", 0.3333, 0.6667, 0.1096], ["Ga", 0.3333, 0.1667, 0.1096], ["Ga", 0.5, 0.5, 0.1096], ["Ga", 0.6667, 0.8333, 0.1096], ["Ga", 0.5, 0.0, 0.1096], ["Ga", 0.6667, 0.3333, 0.1096], ["Ga", 0.8333, 0.6667, 0.1096], ["Ga", 0.8333, 0.1667, 0.1096], ["N", 0.1667, 0.6667, 0.1231], ["N", 0.3333, 1.0, 0.1231], ["N", 0.1667, 0.1667, 0.1231], ["N", 0.3333, 0.5, 0.1231], ["N", 0.5, 0.8333, 0.1231], ["N", 0.5, 0.3333, 0.1231], ["N", 0.6667, 0.6667, 0.1231], ["N", 0.8333, 1.0, 0.1231], ["N", 0.6667, 0.1667, 0.1231], ["N", 0.8333, 0.5, 0.1231], ["N", 0.0, 0.8333, 0.1231], ["N", 1.0, 0.3333, 0.1231], ["Ga", 0.1667, 0.6667, 0.1644], ["Ga", 0.3333, 1.0, 0.1644], ["Ga", 0.1667, 0.1667, 0.1644], ["Ga", 0.3333, 0.5, 0.1644], ["Ga", 0.5, 0.8333, 0.1644], ["Ga", 0.5, 0.3333, 0.1644], ["Ga", 0.6667, 0.6667, 0.1644], ["Ga", 0.8333, 1.0, 0.1644], ["Ga", 0.6667, 0.1667, 0.1644], ["Ga", 0.8333, 0.5, 0.1644], ["Ga", 0.0, 0.8333, 0.1644], ["Ga", 1.0, 0.3333, 0.1644], ["N", 0.0, 0.5, 0.1779], ["N", 0.1667, 0.8333, 0.1779], ["N", 0.0, 0.0, 0.1779], ["N", 0.1667, 0.3333, 0.1779], ["N", 0.3333, 0.6667, 0.1779], ["N", 0.3333, 0.1667, 0.1779], ["N", 0.5, 0.5, 0.1779], ["N", 0.6667, 0.8333, 0.1779], ["N", 0.5, 0.0, 0.1779], ["N", 0.6667, 0.3333, 0.1779], ["N", 0.8333, 0.6667, 0.1779], ["N", 0.8333, 0.1667, 0.1779], ["Ga", 0.0, 0.5, 0.2192], ["Ga", 0.1667, 0.8333, 0.2192], ["Ga", 0.0, 0.0, 0.2192], ["Ga", 0.1667, 0.3333, 0.2192], ["Ga", 0.3333, 0.6667, 0.2192], ["Ga", 0.3333, 0.1667, 0.2192], ["Ga", 0.5, 0.5, 0.2192], ["Ga", 0.6667, 0.8333, 0.2192], ["Ga", 0.5, 0.0, 0.2192], ["Ga", 0.6667, 0.3333, 0.2192], ["Ga", 0.8333, 0.6667, 0.2192], ["Ga", 0.8333, 0.1667, 0.2192], ["N", 0.1667, 0.6667, 0.2327], ["N", 0.3333, 1.0, 0.2327], ["N", 0.1667, 0.1667, 0.2327], ["N", 0.3333, 0.5, 0.2327], ["N", 0.5, 0.8333, 0.2327], ["N", 0.5, 0.3333, 0.2327], ["N", 0.6667, 0.6667, 0.2327], ["N", 0.8333, 1.0, 0.2327], ["N", 0.6667, 0.1667, 0.2327], ["N", 0.8333, 0.5, 0.2327], ["N", 0.0, 0.8333, 0.2327], ["N", 1.0, 0.3333, 0.2327], ["H", 0.3333, 1.0, 0.2542], ["H", 0.1667, 0.1667, 0.2542], ["H", 0.3333, 0.5, 0.2542], ["H", 0.5, 0.8333, 0.2542], ["H", 0.6667, 0.6667, 0.2542], ["H", 0.6667, 0.1667, 0.2542], ["H", 0.8333, 0.5, 0.2542], ["H", 0.0, 0.8333, 0.2542], ["H", 1.0, 0.3333, 0.2542], ["O", 0.1836, 0.0977, 0.9128], ["Ti", 0.6607, 0.5009, 0.8472], ["O", 0.533, 0.0594, 0.7208], ["O", 0.3691, 0.1813, 0.9621], ["O", 0.1549, 0.2969, 0.9611], ["O", 0.7842, 0.7865, 0.7297], ["O", 0.0467, 0.6046, 0.7755], ["B", 0.912, 0.0679, 0.6413], ["O", 0.3041, 0.4104, 0.7699], ["O", 0.0729, 0.4855, 0.9151], ["Ti", 0.493, 0.8434, 0.9464], ["B", 0.5273, 0.2362, 0.8367], ["B", 0.992, 0.46, 0.8924], ["O", 0.6737, 0.2948, 0.7119], ["O", 0.9083, 0.0521, 0.6706], ["O", 0.7134, 0.6239, 0.8193], ["B", 0.939, 0.5643, 0.8511], ["O", 0.5392, 0.535, 0.8668], ["O", 0.0441, 0.556, 0.8681], ["O", 0.2295, 0.2618, 0.8197], ["Ti", 0.3835, 0.386, 0.8021], ["B", 0.0208, 0.5816, 0.6983], ["B", 0.1792, 0.518, 0.6322], ["B", 0.5282, 0.8508, 0.6427], ["O", 0.5775, 0.5587, 0.7784], ["O", 0.8028, 0.7707, 0.7806], ["O", 0.5078, 0.3366, 0.8233], ["B", 0.5694, 0.1695, 0.7022], ["O", 0.4151, 0.9157, 0.8102], ["B", 0.193, 0.1811, 0.8904], ["O", 0.2949, 0.9182, 0.7071], ["O", 0.8063, 0.3727, 0.6588], ["O", 0.6332, 0.3567, 0.6284], ["O", 0.1493, 0.3853, 0.6303], ["O", 0.6081, 0.7956, 0.6315], ["O", 0.1623, 0.1463, 0.7323], ["B", 0.9397, 0.8535, 0.9521], ["B", 0.2683, 0.4692, 0.7036], ["B", 0.1948, 0.1465, 0.8362], ["O", 0.6299, 0.0477, 0.8733], ["B", 0.0711, 0.0027, 0.7337], ["B", 0.8651, 0.3401, 0.6801], ["B", 0.2043, 0.4198, 0.7568], ["O", 0.0268, 0.544, 0.961], ["O", 0.5433, 0.2235, 0.9067], ["O", 0.3353, 0.6981, 0.7648], ["Ti", 0.2681, 0.7811, 0.7896], ["B", 0.9417, 0.3253, 0.7717], ["O", 0.1813, 0.8684, 0.9637], ["B", 0.8509, 0.8309, 0.7546], ["B", 0.2092, 0.9702, 0.6999], ["O", 0.6833, 0.0939, 0.9205], ["B", 0.3962, 0.97, 0.7269], ["O", 0.0679, 0.3503, 0.7607], ["O", 0.3192, 0.1018, 0.7874], ["O", 0.8232, 0.2614, 0.7576], ["O", 0.8434, 0.1294, 0.6297], ["O", 0.4798, 0.8137, 0.6704], ["B", 0.1112, 0.8056, 0.94], ["B", 0.1137, 0.212, 0.7153], ["B", 0.9003, 0.1398, 0.6889], ["O", 0.946, 0.3833, 0.7985], ["O", 0.6581, 0.7147, 0.6875], ["O", 0.4859, 0.0011, 0.9621], ["O", 0.0704, 0.6721, 0.676], ["O", 0.8613, 0.3525, 0.8903], ["B", 0.9829, 0.5193, 0.7995], ["O", 0.8285, 0.7527, 0.9666], ["B", 0.8092, 0.1278, 0.9364], ["O", 0.2269, 0.6541, 0.8204], ["O", 0.3554, 0.6897, 0.9618], ["O", 0.804, 0.7034, 0.6292], ["B", 0.4078, 0.3525, 0.6409], ["O", 0.5427, 0.3694, 0.7517], ["B", 0.4407, 0.5574, 0.8534], ["O", 0.9719, 0.4412, 0.6964], ["O", 0.4935, 0.1594, 0.6791], ["B", 0.384, 0.1835, 0.6758], ["B", 0.5646, 0.4985, 0.7509], ["B", 0.4028, 0.961, 0.8364], ["O", 0.9045, 0.1104, 0.9225], ["O", 0.0351, 0.6337, 0.7257], ["O", 0.9522, 0.573, 0.8227], ["O", 0.0584, 0.5408, 0.6338], ["O", 0.6432, 0.8595, 0.9623], ["O", 0.5051, 0.9474, 0.6305], ["B", 0.2015, 0.9941, 0.8006], ["B", 0.4156, 0.7135, 0.6891], ["O", 0.4902, 0.4934, 0.6324], ["Ti", 0.2534, 0.6759, 0.8566], ["O", 0.9987, 0.8149, 0.931], ["O", 0.1407, 0.0198, 0.8229], ["O", 0.9754, 0.1636, 0.7136], ["O", 0.25, 0.0815, 0.6823], ["B", 0.0849, 0.5834, 0.9353], ["O", 0.0006, 0.9931, 0.9606], ["O", 0.1438, 0.7174, 0.925], ["O", 0.6498, 0.3065, 0.8522], ["O", 0.4395, 0.0988, 0.8397], ["O", 0.3682, 0.6104, 0.8669], ["O", 0.4159, 0.7536, 0.7173], ["O", 0.3389, 0.8663, 0.8578], ["O", 0.8244, 0.2036, 0.6845], ["O", 0.2234, 0.1556, 0.8638], ["O", 0.0863, 0.919, 0.7148], ["B", 0.6702, 0.6899, 0.7147], ["O", 0.3178, 0.2567, 0.6227], ["O", 0.6501, 0.3136, 0.9625], ["O", 0.2091, 0.3324, 0.7011], ["O", 0.2573, 0.5188, 0.7317], ["O", 0.412, 0.3141, 0.6681], ["O", 0.4193, 0.5292, 0.825], ["O", 0.338, 0.5689, 0.6841], ["O", 0.1576, 0.8582, 0.7946], ["B", 0.699, 0.653, 0.7919], ["Ti", 0.684, 0.3105, 0.7499], ["B", 0.3419, 0.6664, 0.7382], ["O", 0.8342, 0.5682, 0.8645], ["B", 0.0858, 0.6716, 0.6468], ["B", 0.4175, 0.0801, 0.773], ["Ti", 0.6773, 0.2241, 0.8861], ["O", 0.9898, 0.0212, 0.6284], ["O", 0.9788, 0.9496, 0.7554], ["B", 0.6127, 0.9875, 0.8991], ["Ti", 0.5078, 0.1748, 0.9452], ["O", 0.3602, 0.9564, 0.7559], ["O", 0.3032, 0.6361, 0.6287], ["O", 0.522, 0.857, 0.9072], ["Ti", 0.091, 0.1777, 0.9321], ["O", 0.6959, 0.5063, 0.668], ["O", 0.825, 0.5024, 0.7543], ["O", 0.1242, 0.7864, 0.6317], ["O", 0.5661, 0.5706, 0.7275], ["B", 0.7106, 0.4109, 0.652], ["O", 0.8179, 0.1788, 0.9623], ["B", 0.9651, 0.578, 0.7504], ["O", 0.1585, 0.2799, 0.8976], ["O", 0.5539, 0.1698, 0.7747], ["Ti", 0.6617, 0.638, 0.6526]]}, "structure_after_r2scan": {"lattice_angstrom": [[9.567, 5.524, 0.0], [-9.567, 5.524, 0.0], [0.0, 0.0, 47.398]], "sites_fractional": [["Ga", 0.0034, 0.5015, 0.5914], ["Ga", 0.1627, 0.8275, 0.5933], ["Ga", 0.996, 0.9984, 0.5911], ["Ga", 0.1648, 0.3318, 0.5925], ["Ga", 0.3353, 0.6647, 0.5898], ["Ga", 0.3327, 0.1707, 0.5908], ["Ga", 0.4964, 0.4943, 0.5902], ["Ga", 0.6607, 0.8282, 0.5924], ["Ga", 0.5012, 0.9933, 0.5935], ["Ga", 0.6656, 0.3315, 0.592], ["Ga", 0.8311, 0.6705, 0.592], ["Ga", 0.8334, 0.1594, 0.5924], ["N", 0.1672, 0.6659, 0.5775], ["N", 0.3326, 0.9984, 0.5812], ["N", 0.1631, 0.1665, 0.5779], ["N", 0.3319, 0.4952, 0.5773], ["N", 0.4981, 0.8298, 0.5771], ["N", 0.5025, 0.3325, 0.5768], ["N", 0.6617, 0.6631, 0.578], ["N", 0.8258, 0.9911, 0.5773], ["N", 0.6663, 0.1638, 0.5799], ["N", 0.8359, 0.5025, 0.5801], ["N", 0.0004, 0.8328, 0.5787], ["N", 0.9966, 0.3322, 0.5787], ["Ga", 0.1668, 0.6669, 0.5369], ["Ga", 0.3334, 0.9994, 0.5384], ["Ga", 0.1659, 0.1672, 0.5372], ["Ga", 0.333, 0.499, 0.5368], ["Ga", 0.5004, 0.8332, 0.5368], ["Ga", 0.5005, 0.3335, 0.5366], ["Ga", 0.6658, 0.6668, 0.5372], ["Ga", 0.8319, 0.9984, 0.537], ["Ga", 0.6667, 0.1659, 0.5381], ["Ga", 0.8338, 0.5006, 0.5378], ["Ga", 0.0003, 0.8335, 0.5376], ["Ga", 0.9996, 0.333, 0.5375], ["N", 0.0, 0.5, 0.5237], ["N", 0.1667, 0.8333, 0.5237], ["N", 0.0, 0.0, 0.5237], ["N", 0.1667, 0.3333, 0.5237], ["N", 0.3333, 0.6667, 0.5237], ["N", 0.3333, 0.1667, 0.5237], ["N", 0.5, 0.5, 0.5237], ["N", 0.6667, 0.8333, 0.5237], ["N", 0.5, 0.0, 0.5237], ["N", 0.6667, 0.3333, 0.5237], ["N", 0.8333, 0.6667, 0.5237], ["N", 0.8333, 0.1667, 0.5237], ["Ga", 0.0, 0.5, 0.4824], ["Ga", 0.1667, 0.8333, 0.4824], ["Ga", 0.0, 0.0, 0.4824], ["Ga", 0.1667, 0.3333, 0.4824], ["Ga", 0.3333, 0.6667, 0.4824], ["Ga", 0.3333, 0.1667, 0.4824], ["Ga", 0.5, 0.5, 0.4824], ["Ga", 0.6667, 0.8333, 0.4824], ["Ga", 0.5, 0.0, 0.4824], ["Ga", 0.6667, 0.3333, 0.4824], ["Ga", 0.8333, 0.6667, 0.4824], ["Ga", 0.8333, 0.1667, 0.4824], ["N", 0.1667, 0.6667, 0.4689], ["N", 0.3333, 1.0, 0.4689], ["N", 0.1667, 0.1667, 0.4689], ["N", 0.3333, 0.5, 0.4689], ["N", 0.5, 0.8333, 0.4689], ["N", 0.5, 0.3333, 0.4689], ["N", 0.6667, 0.6667, 0.4689], ["N", 0.8333, 1.0, 0.4689], ["N", 0.6667, 0.1667, 0.4689], ["N", 0.8333, 0.5, 0.4689], ["N", 0.0, 0.8333, 0.4689], ["N", 1.0, 0.3333, 0.4689], ["Ga", 0.1667, 0.6667, 0.4276], ["Ga", 0.3333, 1.0, 0.4276], ["Ga", 0.1667, 0.1667, 0.4276], ["Ga", 0.3333, 0.5, 0.4276], ["Ga", 0.5, 0.8333, 0.4276], ["Ga", 0.5, 0.3333, 0.4276], ["Ga", 0.6667, 0.6667, 0.4276], ["Ga", 0.8333, 1.0, 0.4276], ["Ga", 0.6667, 0.1667, 0.4276], ["Ga", 0.8333, 0.5, 0.4276], ["Ga", 0.0, 0.8333, 0.4276], ["Ga", 1.0, 0.3333, 0.4276], ["N", 0.0, 0.5, 0.4141], ["N", 0.1667, 0.8333, 0.4141], ["N", 0.0, 0.0, 0.4141], ["N", 0.1667, 0.3333, 0.4141], ["N", 0.3333, 0.6667, 0.4141], ["N", 0.3333, 0.1667, 0.4141], ["N", 0.5, 0.5, 0.4141], ["N", 0.6667, 0.8333, 0.4141], ["N", 0.5, 0.0, 0.4141], ["N", 0.6667, 0.3333, 0.4141], ["N", 0.8333, 0.6667, 0.4141], ["N", 0.8333, 0.1667, 0.4141], ["Ga", 0.0, 0.5, 0.3728], ["Ga", 0.1667, 0.8333, 0.3728], ["Ga", 0.0, 0.0, 0.3728], ["Ga", 0.1667, 0.3333, 0.3728], ["Ga", 0.3333, 0.6667, 0.3728], ["Ga", 0.3333, 0.1667, 0.3728], ["Ga", 0.5, 0.5, 0.3728], ["Ga", 0.6667, 0.8333, 0.3728], ["Ga", 0.5, 0.0, 0.3728], ["Ga", 0.6667, 0.3333, 0.3728], ["Ga", 0.8333, 0.6667, 0.3728], ["Ga", 0.8333, 0.1667, 0.3728], ["N", 0.1667, 0.6667, 0.3593], ["N", 0.3333, 1.0, 0.3593], ["N", 0.1667, 0.1667, 0.3593], ["N", 0.3333, 0.5, 0.3593], ["N", 0.5, 0.8333, 0.3593], ["N", 0.5, 0.3333, 0.3593], ["N", 0.6667, 0.6667, 0.3593], ["N", 0.8333, 1.0, 0.3593], ["N", 0.6667, 0.1667, 0.3593], ["N", 0.8333, 0.5, 0.3593], ["N", 0.0, 0.8333, 0.3593], ["N", 1.0, 0.3333, 0.3593], ["H", 0.3333, 1.0, 0.3378], ["H", 0.1667, 0.1667, 0.3378], ["H", 0.3333, 0.5, 0.3378], ["H", 0.5, 0.8333, 0.3378], ["H", 0.6667, 0.6667, 0.3378], ["H", 0.6667, 0.1667, 0.3378], ["H", 0.8333, 0.5, 0.3378], ["H", 0.0, 0.8333, 0.3378], ["H", 1.0, 0.3333, 0.3378], ["Ga", 0.0061, 0.5059, 0.998], ["Ga", 0.1706, 0.8368, 0.001], ["Ga", 0.0027, 0.0004, 0.0002], ["Ga", 0.1641, 0.3294, 0.9985], ["Ga", 0.335, 0.6707, 0.9999], ["Ga", 0.3342, 0.1673, 0.9999], ["Ga", 0.4996, 0.5009, 0.0068], ["Ga", 0.6701, 0.8377, 0.9997], ["Ga", 0.5013, 0.0034, 0.0019], ["Ga", 0.6709, 0.3363, 0.0007], ["Ga", 0.8371, 0.6759, 0.0003], ["Ga", 0.8343, 0.1689, 0.9994], ["N", 0.1698, 0.669, 0.0138], ["N", 0.3359, 0.0037, 0.0145], ["N", 0.1689, 0.1671, 0.0136], ["N", 0.3307, 0.4995, 0.0127], ["N", 0.5022, 0.8362, 0.0142], ["N", 0.5022, 0.3356, 0.0142], ["N", 0.6657, 0.6691, 0.0139], ["N", 0.8368, 0.0028, 0.0132], ["N", 0.6692, 0.1693, 0.0143], ["N", 0.8377, 0.5064, 0.0119], ["N", 0.0046, 0.8366, 0.0148], ["N", 0.0017, 0.3371, 0.0125], ["Ga", 0.1667, 0.6669, 0.0546], ["Ga", 0.3334, 0.0002, 0.0551], ["Ga", 0.1668, 0.1664, 0.0545], ["Ga", 0.3307, 0.4997, 0.055], ["Ga", 0.5002, 0.8338, 0.0549], ["Ga", 0.5001, 0.3317, 0.0556], ["Ga", 0.6682, 0.6688, 0.0555], ["Ga", 0.8341, 0.0009, 0.0544], ["Ga", 0.6672, 0.1665, 0.055], ["Ga", 0.8349, 0.5013, 0.054], ["Ga", 0.0013, 0.8344, 0.0551], ["Ga", 0.0, 0.3341, 0.0539], ["N", 0.0, 0.5, 0.0683], ["N", 0.1667, 0.8333, 0.0683], ["N", 0.0, 0.0, 0.0683], ["N", 0.1667, 0.3333, 0.0683], ["N", 0.3333, 0.6667, 0.0683], ["N", 0.3333, 0.1667, 0.0683], ["N", 0.5, 0.5, 0.0683], ["N", 0.6667, 0.8333, 0.0683], ["N", 0.5, 0.0, 0.0683], ["N", 0.6667, 0.3333, 0.0683], ["N", 0.8333, 0.6667, 0.0683], ["N", 0.8333, 0.1667, 0.0683], ["Ga", 0.0, 0.5, 0.1096], ["Ga", 0.1667, 0.8333, 0.1096], ["Ga", 0.0, 0.0, 0.1096], ["Ga", 0.1667, 0.3333, 0.1096], ["Ga", 0.3333, 0.6667, 0.1096], ["Ga", 0.3333, 0.1667, 0.1096], ["Ga", 0.5, 0.5, 0.1096], ["Ga", 0.6667, 0.8333, 0.1096], ["Ga", 0.5, 0.0, 0.1096], ["Ga", 0.6667, 0.3333, 0.1096], ["Ga", 0.8333, 0.6667, 0.1096], ["Ga", 0.8333, 0.1667, 0.1096], ["N", 0.1667, 0.6667, 0.1231], ["N", 0.3333, 1.0, 0.1231], ["N", 0.1667, 0.1667, 0.1231], ["N", 0.3333, 0.5, 0.1231], ["N", 0.5, 0.8333, 0.1231], ["N", 0.5, 0.3333, 0.1231], ["N", 0.6667, 0.6667, 0.1231], ["N", 0.8333, 1.0, 0.1231], ["N", 0.6667, 0.1667, 0.1231], ["N", 0.8333, 0.5, 0.1231], ["N", 0.0, 0.8333, 0.1231], ["N", 1.0, 0.3333, 0.1231], ["Ga", 0.1667, 0.6667, 0.1644], ["Ga", 0.3333, 1.0, 0.1644], ["Ga", 0.1667, 0.1667, 0.1644], ["Ga", 0.3333, 0.5, 0.1644], ["Ga", 0.5, 0.8333, 0.1644], ["Ga", 0.5, 0.3333, 0.1644], ["Ga", 0.6667, 0.6667, 0.1644], ["Ga", 0.8333, 1.0, 0.1644], ["Ga", 0.6667, 0.1667, 0.1644], ["Ga", 0.8333, 0.5, 0.1644], ["Ga", 0.0, 0.8333, 0.1644], ["Ga", 1.0, 0.3333, 0.1644], ["N", 0.0, 0.5, 0.1779], ["N", 0.1667, 0.8333, 0.1779], ["N", 0.0, 0.0, 0.1779], ["N", 0.1667, 0.3333, 0.1779], ["N", 0.3333, 0.6667, 0.1779], ["N", 0.3333, 0.1667, 0.1779], ["N", 0.5, 0.5, 0.1779], ["N", 0.6667, 0.8333, 0.1779], ["N", 0.5, 0.0, 0.1779], ["N", 0.6667, 0.3333, 0.1779], ["N", 0.8333, 0.6667, 0.1779], ["N", 0.8333, 0.1667, 0.1779], ["Ga", 0.0, 0.5, 0.2192], ["Ga", 0.1667, 0.8333, 0.2192], ["Ga", 0.0, 0.0, 0.2192], ["Ga", 0.1667, 0.3333, 0.2192], ["Ga", 0.3333, 0.6667, 0.2192], ["Ga", 0.3333, 0.1667, 0.2192], ["Ga", 0.5, 0.5, 0.2192], ["Ga", 0.6667, 0.8333, 0.2192], ["Ga", 0.5, 0.0, 0.2192], ["Ga", 0.6667, 0.3333, 0.2192], ["Ga", 0.8333, 0.6667, 0.2192], ["Ga", 0.8333, 0.1667, 0.2192], ["N", 0.1667, 0.6667, 0.2327], ["N", 0.3333, 1.0, 0.2327], ["N", 0.1667, 0.1667, 0.2327], ["N", 0.3333, 0.5, 0.2327], ["N", 0.5, 0.8333, 0.2327], ["N", 0.5, 0.3333, 0.2327], ["N", 0.6667, 0.6667, 0.2327], ["N", 0.8333, 1.0, 0.2327], ["N", 0.6667, 0.1667, 0.2327], ["N", 0.8333, 0.5, 0.2327], ["N", 0.0, 0.8333, 0.2327], ["N", 1.0, 0.3333, 0.2327], ["H", 0.3333, 1.0, 0.2542], ["H", 0.1667, 0.1667, 0.2542], ["H", 0.3333, 0.5, 0.2542], ["H", 0.5, 0.8333, 0.2542], ["H", 0.6667, 0.6667, 0.2542], ["H", 0.6667, 0.1667, 0.2542], ["H", 0.8333, 0.5, 0.2542], ["H", 0.0, 0.8333, 0.2542], ["H", 1.0, 0.3333, 0.2542], ["O", 0.1851, 0.0913, 0.913], ["Ti", 0.6593, 0.5112, 0.8495], ["O", 0.5487, 0.1124, 0.7274], ["O", 0.3686, 0.1784, 0.9619], ["O", 0.1592, 0.2963, 0.961], ["O", 0.791, 0.7738, 0.7266], ["O", 0.058, 0.63, 0.7767], ["B", 0.9165, 0.0668, 0.6413], ["O", 0.2922, 0.4211, 0.7743], ["O", 0.07, 0.4751, 0.9139], ["Ti", 0.498, 0.8437, 0.9465], ["B", 0.5154, 0.2473, 0.841], ["B", 0.9932, 0.4565, 0.8909], ["O", 0.716, 0.3164, 0.7107], ["O", 0.917, 0.0577, 0.6708], ["O", 0.7101, 0.6147, 0.8187], ["B", 0.9411, 0.5746, 0.8517], ["O", 0.5483, 0.5635, 0.8681], ["O", 0.0444, 0.5605, 0.8681], ["O", 0.2186, 0.2841, 0.8269], ["Ti", 0.3704, 0.3945, 0.8065], ["B", 0.0425, 0.5896, 0.6985], ["B", 0.1897, 0.5176, 0.6322], ["B", 0.5316, 0.8497, 0.6427], ["O", 0.5652, 0.5164, 0.7796], ["O", 0.7729, 0.7458, 0.7775], ["O", 0.4915, 0.3477, 0.8298], ["B", 0.5903, 0.2058, 0.7041], ["O", 0.4172, 0.9406, 0.8142], ["B", 0.1793, 0.1642, 0.8903], ["O", 0.317, 0.9456, 0.7134], ["O", 0.833, 0.4088, 0.6606], ["O", 0.6433, 0.3446, 0.6294], ["O", 0.1602, 0.3848, 0.6295], ["O", 0.6103, 0.7931, 0.6315], ["O", 0.1453, 0.1525, 0.7384], ["B", 0.9466, 0.85, 0.9519], ["B", 0.2681, 0.4823, 0.7077], ["B", 0.1655, 0.15, 0.8366], ["O", 0.6217, 0.0446, 0.8728], ["B", 0.0628, 0.008, 0.7383], ["B", 0.8843, 0.3572, 0.68], ["B", 0.2035, 0.4407, 0.7593], ["O", 0.0308, 0.533, 0.9602], ["O", 0.5508, 0.2261, 0.9074], ["O", 0.3491, 0.737, 0.7656], ["Ti", 0.2787, 0.8126, 0.7913], ["B", 0.9419, 0.3389, 0.7741], ["O", 0.1843, 0.8543, 0.9632], ["B", 0.8366, 0.8169, 0.7532], ["B", 0.2239, 0.9913, 0.7071], ["O", 0.6913, 0.0925, 0.9191], ["B", 0.4141, 0.0122, 0.7334], ["O", 0.0649, 0.3746, 0.7601], ["O", 0.3223, 0.1372, 0.7915], ["O", 0.8176, 0.2565, 0.7626], ["O", 0.8516, 0.1308, 0.6292], ["O", 0.4832, 0.8141, 0.6704], ["B", 0.1132, 0.7964, 0.9393], ["B", 0.1056, 0.221, 0.7199], ["B", 0.9073, 0.1489, 0.6879], ["O", 0.954, 0.4075, 0.7997], ["O", 0.6385, 0.6984, 0.6877], ["O", 0.4927, 0.0034, 0.9617], ["O", 0.0912, 0.68, 0.6763], ["O", 0.8662, 0.3461, 0.8866], ["B", 0.9929, 0.5443, 0.8004], ["O", 0.8353, 0.747, 0.9658], ["B", 0.8121, 0.1217, 0.9364], ["O", 0.2346, 0.6789, 0.8215], ["O", 0.3586, 0.69, 0.9614], ["O", 0.7965, 0.6905, 0.6293], ["B", 0.4081, 0.3441, 0.6419], ["O", 0.5567, 0.3769, 0.741], ["B", 0.4475, 0.5807, 0.8546], ["O", 0.9979, 0.4501, 0.6964], ["O", 0.5049, 0.1911, 0.6828], ["B", 0.388, 0.2058, 0.6807], ["B", 0.5582, 0.4909, 0.7494], ["B", 0.3955, 0.9766, 0.8406], ["O", 0.9061, 0.0981, 0.9236], ["O", 0.0525, 0.6412, 0.726], ["O", 0.9624, 0.5975, 0.8237], ["O", 0.071, 0.5428, 0.6339], ["O", 0.6491, 0.859, 0.9619], ["O", 0.5099, 0.9466, 0.6302], ["B", 0.1955, 0.0207, 0.8004], ["B", 0.4225, 0.7199, 0.6903], ["O", 0.487, 0.4818, 0.6309], ["Ti", 0.2508, 0.6888, 0.858], ["O", 0.0051, 0.813, 0.9302], ["O", 0.11, 0.0425, 0.8174], ["O", 0.9699, 0.1688, 0.7141], ["O", 0.2595, 0.1026, 0.69], ["B", 0.0851, 0.5734, 0.9344], ["O", 0.0089, 0.9891, 0.9608], ["O", 0.1423, 0.7069, 0.9236], ["O", 0.6469, 0.3138, 0.8532], ["O", 0.4247, 0.1112, 0.845], ["O", 0.3678, 0.6259, 0.8678], ["O", 0.4337, 0.7684, 0.7183], ["O", 0.3291, 0.8768, 0.8611], ["O", 0.8401, 0.2185, 0.6807], ["O", 0.1756, 0.1169, 0.8633], ["O", 0.101, 0.932, 0.7219], ["B", 0.6622, 0.6853, 0.7148], ["O", 0.3347, 0.2281, 0.6267], ["O", 0.6528, 0.3145, 0.9626], ["O", 0.2077, 0.3447, 0.7079], ["O", 0.2671, 0.5424, 0.7354], ["O", 0.403, 0.3279, 0.6707], ["O", 0.4271, 0.5524, 0.826], ["O", 0.3324, 0.575, 0.6868], ["O", 0.1651, 0.8881, 0.7949], ["B", 0.6838, 0.6284, 0.791], ["Ti", 0.6955, 0.3179, 0.7497], ["B", 0.3561, 0.6918, 0.74], ["O", 0.8346, 0.573, 0.8656], ["B", 0.0979, 0.6734, 0.6468], ["B", 0.4298, 0.1237, 0.7786], ["Ti", 0.6793, 0.2242, 0.8853], ["O", 0.9855, 0.0097, 0.6286], ["O", 0.9555, 0.9428, 0.757], ["B", 0.6128, 0.9858, 0.8987], ["Ti", 0.5108, 0.1757, 0.9456], ["O", 0.3789, 0.9993, 0.7619], ["O", 0.3134, 0.6356, 0.6283], ["O", 0.524, 0.8555, 0.9072], ["Ti", 0.0936, 0.1719, 0.9329], ["O", 0.6814, 0.4962, 0.668], ["O", 0.8412, 0.5065, 0.7541], ["O", 0.1276, 0.7844, 0.6313], ["O", 0.5561, 0.59, 0.7325], ["B", 0.7167, 0.4126, 0.6525], ["O", 0.8188, 0.176, 0.9618], ["B", 0.9809, 0.5908, 0.7506], ["O", 0.1541, 0.269, 0.8978], ["O", 0.5629, 0.2195, 0.7806], ["Ti", 0.6533, 0.6293, 0.6521]]}, "definitions": "The barrier for holes is the channel's valence edge less the insulator's, and that for electrons is the insulator's conduction edge less the channel's. By our own rule, the glass's valence edge passes over one filled level for every 20 anions, which in oxides usually puts it 0.2 to 0.7 eV under the highest, and with nitrogen can put it further. Its conduction edge passes over up to as many empty levels that are spread over fewer than ten atoms.", "run_times": ["r²SCAN and HSE06 on the channel's crystal (4 atoms): 11 s on 16 vCPUs (Intel Xeon).", "melt, quench and vibrations of the glass with PET-MAD, 6 runs (130 atoms): 1,421 to 1,975 s each on 4 vCPUs (Intel Xeon).", "r²SCAN relaxation of the glass in the DFT code, 6 runs (130 atoms): 247 to 1,695 s each on 16 vCPUs (AMD EPYC, Intel Xeon).", "levels of the glass in the DFT code, once with HSE06 and twice with dielectric-dependent PBE0, 6 runs (130 atoms): 277 to 676 s each on 16 vCPUs (AMD EPYC).", "melt and quench of the insulator on the channel with PET-MAD, 10 runs (307 atoms): 823 to 2,162 s each on 16 vCPUs (AMD EPYC, Intel Xeon).", "r²SCAN relaxation of the stack in the DFT code, 10 runs (397 atoms): 432 to 955 s each on 16 vCPUs (AMD EPYC, Intel Xeon)."]}